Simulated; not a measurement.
{"formula": "Ba2SrGa2As4", "space_group": "C2/m", "property": "effective masses", "method": {"name": "r²SCAN+rVV10 without spin–orbit coupling or phonons, as the bare bands' conductivity masses, averaged over each edge's carriers at 300 K", "program": "The DFT code and BoltzTraP2 26.3.1"}, "notes": ["A carrier's mass is the harmonic mean over directions.", "The distance to the next band is the least at one k-point, among the states within 0.1 eV of the edge.", "Coordinates of k are in the reciprocal axes of the conventional cell."], "caution": "Some of these results are doubtful; see the notes after them.", "structure": {"cell": {"a": 16.206, "b": 4.212, "c": 7.814, "beta": 110.04}, "sites": [["Ba", "4i", 0.1275, 0, 0.5511], ["Sr", "2a", 0, 0, 0], ["Ga", "4i", 0.3325, 0, 0.0261], ["As", "4i", 0.2122, 0, 0.1787], ["As", "4i", 0.4736, 0, 0.2663]], "relaxed_in": "r²SCAN+rVV10", "starting_structure": "a calculated one from the Alexandria database"}, "values": {"electron_mass_mₑ": 0.28, "electron_masses_by_direction_mₑ": {"along b": 0.12, "at 8° from the normal to the ab plane": 0.73, "at 8° from a": 1.6}, "electron_density_of_states_mass_mₑ": 0.72, "effective_density_of_conduction_states_at_300_K_per_cm3": 1.5e+19, "conduction_bottom_at": "zone-boundary point k = (1, 0, 0)", "distance_to_the_next_conduction_band_eV": 0.77, "hole_mass_mₑ": 0.57, "hole_masses_by_direction_mₑ": {"at 8° from the normal to the ab plane": 0.31, "along b": 0.95, "at 8° from a": 0.99}, "hole_density_of_states_mass_mₑ": 1.0, "effective_density_of_valence_states_at_300_K_per_cm3": 2.6e+19, "valence_top_at": "near k = (1, 0.1, 0)", "distance_to_the_next_valence_band_eV": 0.45}, "ground_state": {"method": "r²SCAN+rVV10", "program": "dft", "energy_above_hull_meV_per_atom": 20, "magnetic_order": "none"}, "notes_on_the_results": {"notes": ["The gap of these bands, 0.16 eV, is well under HSE06's with spin–orbit coupling, 0.43, so a light band's mass is probably too light.", "The remaining notes are on the crystal's structure and ground state.", "In r²SCAN+rVV10, a gap as narrow as this crystal's is often half the real one, or less."], "on_the_method": {"known_error": "These bands' gap is far from HSE06's, which our tests don't cover, and a light band's mass can then be off by a factor of two or more."}}, "run_times": {"this_property": ["r²SCAN+rVV10 single point with band energies, 5 runs (9 atoms, 96 k-points): from 9 s (bands at 69 k-points) to 25 s (bands at 248 k-points) on 16 vCPUs (AMD EPYC), summing to 1.7 min.", "r²SCAN+rVV10 single point with band energies (9 atoms, 96 k-points, bands at 1 k-point): 11 s on 4 vCPUs (AMD EPYC).", "BoltzTraP2, band interpolation and Boltzmann transport (9 atoms, 3 bands, 563 irreducible k-points): 6 s on 4 vCPUs (Intel Xeon).", "Together these used 28 vCPU-minutes."]}}